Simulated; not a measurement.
{"material": "amorphous C₇₄H₂₆ at 2.023 g/cm³", "family": "covalent amorphous films", "design": {"base": "C", "second": "H", "second_percent": 26, "third": null, "third_percent": 0, "fourth": null, "fourth_percent": 0, "packing": 70}, "nominal_atomic_percent": {"C": 74.0, "H": 26.0}, "method": "One cell of this glass, which learned potentials quenched from the melt and DFT then relaxed. One cell's values scatter about the glass's. Springs hindered gas molecules from forming while it was hot, and where there is Si they also hinder any O from bonding to C or H. The density is an input. So fast a quench leaves far more dangling bonds than a real film has, and the composition may really crystallise or unmix. VASP then calculated the cells in r²SCAN+rVV10 at one k-point, without spin. A cell counts as relaxed if no force is over 0.15 eV/Å. A learned potential proposes how the ions follow a strain or a field, and directions in which it slides are pinned. That can leave one cell's modulus a fifth too high. The moduli are Voigt's averages, an upper bound. Neighbours are counted within 0.4 Å of the sum of their covalent radii but not across four-membered rings, and their means are over the atoms other than hydrogen. The mean bond length averages each kind of bond's median, and leaves out bonds to hydrogen. The formation energy is from the elements' crystals and molecules, whose runs had their own cutoff and k-meshes, with no correction. The electrons' responses are plain r²SCAN's. The spectrum is of independent electrons on a finer mesh, with the empty bands raised by HSE06's shift. The index is at 633 nm, from ε∞ in a finite field, with that spectrum's dispersion. A defect's absorption can pull a cell's index below √ε∞.", "check_against_measurements": {"summary": "Against measurements on deposited films, at their measured densities, this method's mean error, and its root-mean-square error in a change, were: Young's modulus 15% high and 31% (9 cases, and 4 with no value); index 31% high and 76% (10 cases, and 7 with no value); dielectric constant κ 4% low and 23% (13 cases, and 1 with no value). Over amorphous materials of all sorts, they were 1% high and 2% for 50 bond lengths, and 1% high and 13% for 53 coordination numbers. The index did no better than predicting no change. No formation energy or thermal conductivity was compared.", "properties": {"Young's modulus": {"bar": "missed, with an error in a change of 31%, against a bar of 22% and 143% for predicting no change", "least_change_taken_as_resolved": "37%"}, "dielectric constant κ": {"bar": "missed, with an error in a change of 23%, against a bar of 15% and 40% for predicting no change", "least_change_taken_as_resolved": "27%"}, "mean bond length": {"bar": "missed, with an error in a change of 2.7% among films, against a bar of 2% and 22% for predicting no change", "least_change_taken_as_resolved": "4%"}, "mean coordination number": {"bar": "missed, with an error in a change of 13% (15% among films), against a bar of 10% and 69% for predicting no change", "least_change_taken_as_resolved": "17%"}}, "failed": {"refractive index": "an error in a change of 76%, against a bar of 3.5% and 18% for predicting no change"}}, "atoms_in_the_cell": {"C": 91, "H": 32}, "density_g_per_cm3": 2.023, "youngs_modulus_gpa": 171.46, "mean_coordination": 3.187, "mean_bond_length_angstrom": 1.446, "formation_energy_ev_per_atom": 0.333, "pressure_gpa": 4.592, "bulk_modulus_gpa": 141.527, "shear_modulus_gpa": 66.043, "hse06_gap_between_levels_at_gamma_ev": 0.315, "failures": ["It gave no response to a field. Its gap in r²SCAN is under 0.25 eV, which is too narrow for a finite field."], "structure_from_the_learned_potential": {"cubic_cell_side_angstrom": 9.739, "positions_angstrom": {"C": [[7.129, 5.704, 5.472], [3.938, 1.916, 9.114], [1.438, 5.768, 3.892], [6.299, 6.624, 4.918], [0.738, 0.522, 5.847], [6.094, 5.582, 0.774], [7.779, 0.314, 4.554], [6.93, 4.235, 5.765], [8.995, 0.29, 3.763], [1.422, 6.747, 0.997], [8.337, 2.033, 0.653], [5.479, 4.329, 0.47], [4.0, 6.501, 1.444], [4.053, 4.211, 0.474], [3.802, 7.997, 3.52], [3.769, 8.804, 9.093], [6.661, 8.537, 1.803], [1.595, 9.379, 3.621], [4.885, 6.795, 5.442], [2.627, 6.056, 4.706], [6.987, 7.715, 4.202], [9.602, 2.217, 1.398], [7.871, 6.368, 2.272], [1.972, 5.504, 0.806], [5.225, 6.81, 0.659], [2.995, 9.149, 4.212], [8.773, 1.574, 8.931], [0.557, 0.25, 4.366], [6.991, 1.288, 5.26], [7.648, 3.331, 0.509], [9.031, 5.842, 2.86], [1.202, 1.617, 6.497], [0.068, 9.036, 1.697], [8.733, 7.527, 8.195], [4.956, 0.999, 0.131], [4.902, 1.393, 3.771], [8.191, 7.446, 6.936], [5.682, 8.277, 0.854], [4.122, 3.63, 3.227], [9.576, 8.418, 0.408], [4.884, 9.279, 0.104], [3.686, 7.503, 8.555], [2.677, 9.625, 8.772], [9.493, 6.451, 8.831], [0.128, 5.106, 7.939], [5.15, 4.206, 3.957], [8.789, 9.635, 2.434], [7.602, 8.626, 6.436], [2.272, 2.646, 1.148], [6.18, 4.222, 7.124], [2.029, 7.681, 1.869], [8.418, 3.854, 6.034], [1.577, 4.616, 7.722], [7.427, 5.638, 1.118], [4.036, 0.698, 5.986], [3.983, 2.295, 3.035], [1.448, 1.667, 7.992], [7.446, 0.004, 1.814], [2.438, 5.287, 5.934], [8.242, 6.15, 6.28], [1.65, 2.809, 5.779], [8.806, 8.721, 8.977], [3.323, 7.453, 2.226], [0.539, 1.802, 8.978], [2.746, 1.201, 8.574], [7.154, 7.522, 2.767], [7.228, 1.136, 1.102], [6.011, 2.113, 4.567], [7.361, 8.761, 5.004], [4.863, 6.699, 8.873], [7.005, 1.186, 6.61], [7.654, 0.077, 7.22], [6.293, 3.168, 0.513], [3.956, 0.539, 4.673], [3.71, 6.851, 4.515], [0.378, 7.166, 0.215], [2.687, 7.096, 7.716], [2.88, 1.712, 2.224], [1.26, 8.757, 2.39], [8.218, 4.634, 0.361], [6.067, 3.485, 4.717], [8.955, 5.085, 6.744], [3.402, 3.023, 0.252], [2.421, 5.784, 7.21], [1.814, 4.019, 6.327], [8.341, 0.186, 8.443], [3.325, 5.367, 0.977], [0.221, 6.384, 3.772], [6.017, 1.715, 0.62], [9.039, 5.083, 9.139], [0.944, 2.15, 0.607]], "H": [[1.972, 4.042, 8.549], [5.379, 0.685, 3.077], [3.476, 0.068, 6.651], [9.362, 4.912, 2.408], [1.758, 9.127, 8.518], [2.055, 1.475, 2.896], [5.73, 7.087, 8.326], [8.317, 2.278, 8.239], [4.934, 7.755, 5.978], [1.891, 2.691, 4.728], [2.729, 8.735, 5.188], [1.499, 4.792, 3.411], [3.174, 0.754, 1.794], [4.708, 5.677, 8.569], [6.466, 3.394, 7.757], [9.603, 2.547, 2.429], [1.37, 4.737, 0.362], [0.025, 7.33, 4.258], [5.099, 4.198, 6.981], [5.24, 5.27, 3.876], [8.561, 2.934, 6.581], [1.987, 7.838, 7.353], [4.509, 2.402, 8.316], [4.634, 1.475, 6.427], [8.934, 3.726, 5.076], [4.718, 6.023, 6.179], [6.443, 5.107, 7.691], [1.995, 3.522, 1.73], [6.432, 1.85, 7.227], [3.435, 4.318, 2.775], [4.847, 8.283, 3.464], [0.459, 9.411, 6.465]]}}, "structure_relaxed_by_dft": {"cubic_cell_side_angstrom": 9.739, "positions_angstrom": {"C": [[7.117, 5.685, 5.473], [3.963, 1.916, 9.057], [1.442, 5.799, 3.859], [6.313, 6.617, 4.903], [0.728, 0.542, 5.816], [6.077, 5.554, 0.784], [7.777, 0.306, 4.542], [6.912, 4.221, 5.799], [8.993, 0.314, 3.706], [1.383, 6.709, 1.003], [8.346, 2.042, 0.642], [5.46, 4.327, 0.451], [3.986, 6.503, 1.416], [4.039, 4.21, 0.431], [3.805, 7.996, 3.502], [3.784, 8.808, 9.127], [6.703, 8.54, 1.801], [1.589, 9.379, 3.605], [4.886, 6.845, 5.439], [2.618, 6.073, 4.712], [7.059, 7.691, 4.209], [9.614, 2.232, 1.384], [7.843, 6.323, 2.293], [1.943, 5.471, 0.792], [5.238, 6.799, 0.672], [3.005, 9.156, 4.197], [8.774, 1.567, 8.933], [0.552, 0.263, 4.339], [7.044, 1.308, 5.264], [7.635, 3.331, 0.525], [9.023, 5.838, 2.882], [1.193, 1.642, 6.471], [0.074, 9.016, 1.678], [8.671, 7.524, 8.204], [4.967, 1.003, 0.109], [4.955, 1.373, 3.744], [8.135, 7.453, 6.936], [5.72, 8.26, 0.864], [4.091, 3.606, 3.271], [9.56, 8.397, 0.404], [4.896, 9.269, 0.105], [3.699, 7.51, 8.575], [2.67, 9.633, 8.804], [9.469, 6.447, 8.807], [0.117, 5.132, 7.941], [5.058, 4.18, 4.087], [8.816, 9.669, 2.392], [7.549, 8.639, 6.45], [2.298, 2.609, 1.112], [6.177, 4.208, 7.162], [1.996, 7.624, 1.882], [8.429, 3.859, 6.037], [1.574, 4.628, 7.737], [7.417, 5.61, 1.136], [4.069, 0.71, 5.964], [4.03, 2.274, 3.0], [1.439, 1.665, 7.965], [7.466, 0.024, 1.803], [2.418, 5.324, 5.945], [8.229, 6.158, 6.271], [1.631, 2.838, 5.765], [8.765, 8.711, 8.984], [3.312, 7.423, 2.221], [0.543, 1.767, 8.969], [2.749, 1.192, 8.534], [7.176, 7.512, 2.785], [7.235, 1.152, 1.112], [6.064, 2.108, 4.554], [7.373, 8.784, 5.01], [4.883, 6.706, 8.877], [7.018, 1.205, 6.619], [7.635, 0.089, 7.239], [6.278, 3.162, 0.531], [3.985, 0.542, 4.649], [3.701, 6.87, 4.523], [0.358, 7.144, 0.199], [2.696, 7.112, 7.743], [2.946, 1.674, 2.176], [1.257, 8.729, 2.381], [8.197, 4.635, 0.358], [6.048, 3.468, 4.768], [8.957, 5.103, 6.73], [3.391, 3.02, 0.178], [2.431, 5.798, 7.226], [1.805, 4.049, 6.328], [8.326, 0.185, 8.457], [3.3, 5.363, 0.935], [0.193, 6.342, 3.845], [6.006, 1.723, 0.621], [9.027, 5.075, 9.14], [0.955, 2.121, 0.596]], "H": [[1.956, 4.029, 8.557], [5.425, 0.656, 3.055], [3.479, 0.105, 6.63], [9.409, 4.956, 2.37], [1.732, 9.128, 8.62], [2.115, 1.464, 2.856], [5.756, 7.093, 8.33], [8.326, 2.274, 8.235], [4.956, 7.822, 5.948], [1.849, 2.729, 4.703], [2.756, 8.752, 5.183], [1.573, 4.939, 3.203], [3.24, 0.708, 1.76], [4.722, 5.682, 8.575], [6.479, 3.383, 7.798], [9.616, 2.603, 2.405], [1.334, 4.701, 0.357], [9.695, 7.213, 4.449], [5.091, 4.176, 7.031], [5.048, 5.244, 4.139], [8.601, 2.951, 6.602], [1.978, 7.851, 7.391], [4.537, 2.396, 8.256], [4.703, 1.456, 6.409], [8.919, 3.72, 5.062], [4.725, 6.108, 6.222], [6.435, 5.102, 7.723], [2.031, 3.479, 1.708], [6.418, 1.868, 7.218], [3.381, 4.284, 2.831], [4.853, 8.282, 3.434], [0.48, 9.416, 6.438]]}}, "run_times": ["melt and quenches on learned NEPs in LAMMPS, and an anneal on PET-MAD-S 1.6, 6 runs (123 atoms): 7,255 to 11,205 s each on 4 vCPUs (AMD EPYC).", "r²SCAN+rVV10 relaxation in VASP, 5 runs (123 atoms): 301 to 592 s each on 16 vCPUs (AMD EPYC).", "a step, with no result, 4 runs: 43 to 76 s each on 16 vCPUs (AMD EPYC).", "r²SCAN+rVV10 elastic constants in VASP, 5 runs (123 atoms): 765 to 1,457 s each on 16 vCPUs (AMD EPYC).", "HSE06 levels in VASP, 4 runs (123 atoms): 58 to 527 s each on 16 vCPUs (AMD EPYC).", "r²SCAN optical spectrum in VASP, 4 runs (123 atoms): 314 to 488 s each on 16 vCPUs (AMD EPYC)."]}